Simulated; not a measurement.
{"material": "amorphous Ge₆₈Ti₁₅Zr₁₂Ta₅ oxide", "family": "optical oxide films and glasses", "design": {"base": "Ge", "second": "Zr", "second_percent": 12, "third": "Ti", "third_percent": 15, "fourth": "Ta", "fourth_percent": 5}, "nominal_atomic_percent": {"Ge": 22.48, "O": 66.94, "Ta": 1.65, "Ti": 4.96, "Zr": 3.97}, "method": "One cell of this glass, which learned potentials quenched from the melt and DFT then relaxed. One cell's values scatter about the glass's. Springs kept the hot anions from pairing. So fast a quench leaves more disorder than a real glass has, and the composition may really crystallise or unmix. VASP then calculated the cells in r²SCAN+rVV10 at one k-point, without spin. A cell counts as relaxed if no force is over 0.15 eV/Å. A learned potential proposes how the ions follow a strain or a field, and directions in which it slides are pinned. That can leave one cell's modulus a fifth too high. The moduli are Voigt's averages, an upper bound. Neighbours are counted within 1.32 times the cation's usual distance to its three nearest anions, and their means are over the cations. The mean bond length averages each kind of bond's median. The formation energy is from the elements' crystals and molecules, whose runs had their own cutoff and k-meshes, with no correction. The electrons' responses are plain r²SCAN's. The spectrum is of independent electrons on a finer mesh, with the empty bands raised by HSE06's shift. Tauc's line is fitted where α is 30,000 to 200,000 per cm, and no gap is given where it ends well below the cells' lowest transitions. The index is at 633 nm, from ε∞ in a finite field, with that spectrum's dispersion.", "check_against_measurements": {"summary": "Against measurements on dense films and bulk glasses of oxides and oxynitrides, this method's mean error, and its root-mean-square error in a change, were: density 1% low and 5% (45 cases); Young's modulus 18% low and 21% (29 cases); index 1% high and 3% (34 cases); dielectric constant κ 3% low and 37% (76 cases); Tauc gap 13% low and 23% (31 cases, and 1 with no value). Over amorphous materials of all sorts, they were 1% high and 2% for 50 bond lengths, and 1% high and 13% for 53 coordination numbers. No formation energy or thermal conductivity was compared.", "properties": {"density": {"bar": "met", "least_change_taken_as_resolved": "12%"}, "Young's modulus": {"bar": "missed, with an error in a change of 21% (23% among films), against a bar of 11% and 64% for predicting no change", "least_change_taken_as_resolved": "26%"}, "refractive index": {"bar": "missed, with an error in a change of 4.1% among films, against a bar of 3.5% and 19% for predicting no change", "least_change_taken_as_resolved": "7%"}, "dielectric constant κ": {"bar": "missed, with an error in a change of 37% (45% among films), against a bar of 15% and 90% for predicting no change", "least_change_taken_as_resolved": "57%"}, "Tauc gap": {"bar": "missed, with an error in a change of 23%, against a bar of 9% and 39% for predicting no change", "least_change_taken_as_resolved": "26%"}, "mean bond length": {"bar": "missed, with an error in a change of 2.7% among films, against a bar of 2% and 22% for predicting no change", "least_change_taken_as_resolved": "4%"}, "mean coordination number": {"bar": "missed, with an error in a change of 13% (15% among films), against a bar of 10% and 69% for predicting no change", "least_change_taken_as_resolved": "17%"}}}, "atoms_in_the_cell": {"Ge": 23, "O": 69, "Ta": 2, "Ti": 5, "Zr": 4}, "density_g_per_cm3": 3.902, "youngs_modulus_gpa": 50.857, "mean_coordination": 4.412, "mean_bond_length_angstrom": 1.833, "formation_energy_ev_per_atom": -2.231, "static_dielectric_constant": 7.373, "refractive_index": 1.755, "tauc_gap_ev": 4.822, "bulk_modulus_gpa": 30.335, "shear_modulus_gpa": 20.833, "electronic_dielectric_constant": 2.997, "hse06_gap_between_levels_at_gamma_ev": 5.042, "failures": [], "structure_from_the_learned_potential": {"cubic_cell_side_angstrom": 11.727, "positions_angstrom": {"Ge": [[9.144, 2.346, 10.454], [6.818, 5.123, 5.374], [2.561, 5.387, 3.222], [11.72, 1.161, 1.902], [6.392, 8.121, 8.611], [6.157, 2.845, 7.257], [8.851, 9.21, 7.539], [0.777, 4.392, 8.382], [3.859, 3.397, 9.383], [9.794, 5.832, 4.367], [1.843, 6.613, 6.158], [8.906, 8.006, 10.294], [4.576, 6.078, 7.354], [10.122, 5.153, 10.196], [4.428, 10.151, 9.487], [11.102, 0.548, 9.128], [3.129, 4.952, 0.241], [11.164, 8.454, 5.446], [2.398, 0.372, 7.84], [6.12, 11.34, 4.832], [11.226, 3.281, 5.907], [0.795, 10.432, 3.274], [8.217, 0.516, 8.183]], "O": [[11.239, 2.789, 2.176], [9.92, 0.595, 7.791], [9.947, 9.435, 6.23], [4.468, 2.409, 1.849], [2.17, 6.335, 11.414], [2.034, 3.776, 9.387], [2.291, 6.631, 4.461], [0.823, 8.976, 11.16], [11.008, 10.856, 10.066], [0.086, 9.731, 1.887], [5.423, 6.108, 5.81], [2.558, 10.629, 3.367], [4.899, 11.401, 6.054], [0.833, 0.861, 8.314], [0.532, 9.575, 4.751], [9.745, 8.356, 0.011], [7.823, 10.564, 8.026], [6.756, 0.405, 1.101], [5.567, 6.585, 8.687], [0.434, 7.533, 6.568], [7.193, 8.519, 10.162], [0.959, 5.228, 2.545], [1.574, 4.951, 6.804], [5.199, 9.313, 8.17], [3.968, 4.458, 7.691], [4.273, 4.615, 10.682], [3.381, 4.144, 4.185], [4.97, 10.688, 3.663], [3.432, 1.531, 4.541], [3.814, 11.6, 0.951], [10.797, 4.863, 0.054], [2.28, 3.495, 0.662], [7.581, 8.009, 7.325], [3.718, 8.812, 10.411], [3.197, 7.15, 7.128], [3.652, 5.61, 1.846], [8.832, 6.298, 10.113], [11.325, 3.313, 7.667], [10.897, 4.935, 5.385], [3.154, 1.937, 7.626], [7.779, 10.955, 5.126], [0.175, 0.351, 3.448], [5.671, 9.576, 1.213], [8.725, 2.322, 0.401], [9.881, 2.329, 5.395], [1.067, 2.723, 5.406], [5.037, 2.877, 5.904], [10.819, 1.884, 10.224], [8.211, 6.106, 5.038], [7.315, 1.456, 6.966], [10.46, 7.441, 4.23], [8.943, 0.916, 2.942], [6.44, 4.192, 3.943], [1.474, 1.022, 0.997], [2.989, 8.779, 1.474], [7.99, 1.189, 9.765], [3.638, 1.967, 10.543], [11.507, 5.577, 9.186], [5.51, 2.758, 8.861], [9.077, 3.859, 9.639], [9.774, 8.661, 8.911], [3.044, 11.086, 9.079], [7.222, 4.181, 6.817], [5.638, 11.0, 10.374], [2.258, 11.298, 6.293], [10.55, 0.277, 0.944], [9.785, 5.154, 2.77], [8.564, 10.703, 0.212], [6.476, 1.306, 4.208]], "Ta": [[3.199, 1.741, 0.603], [2.385, 8.199, 11.554]], "Ti": [[6.668, 10.635, 0.125], [8.586, 0.676, 1.181], [4.131, 10.206, 1.98], [11.181, 4.531, 1.793], [3.381, 11.502, 4.904]], "Zr": [[10.816, 10.036, 0.141], [2.903, 3.175, 6.044], [5.055, 2.783, 3.721], [8.497, 1.121, 4.769]]}}, "structure_relaxed_by_dft": {"cubic_cell_side_angstrom": 11.676, "positions_angstrom": {"Ge": [[9.075, 2.371, 10.433], [6.823, 5.107, 5.348], [2.566, 5.382, 3.174], [11.637, 1.162, 1.943], [6.365, 8.06, 8.597], [6.137, 2.832, 7.222], [8.82, 9.16, 7.54], [0.756, 4.383, 8.325], [3.818, 3.311, 9.295], [9.786, 5.833, 4.289], [1.846, 6.589, 6.109], [8.847, 7.987, 10.311], [4.567, 6.044, 7.319], [10.051, 5.138, 10.107], [4.423, 10.108, 9.431], [11.04, 0.588, 9.096], [3.106, 4.897, 0.196], [11.125, 8.421, 5.431], [2.385, 0.405, 7.833], [6.102, 11.246, 4.837], [11.184, 3.287, 5.836], [0.795, 10.392, 3.289], [8.168, 0.507, 8.171]], "O": [[11.182, 2.796, 2.226], [9.867, 0.608, 7.74], [9.925, 9.405, 6.236], [4.435, 2.373, 1.823], [2.155, 6.299, 11.337], [2.003, 3.783, 9.348], [2.3, 6.64, 4.409], [0.838, 8.988, 11.123], [10.907, 10.834, 10.02], [0.081, 9.681, 1.909], [5.427, 6.101, 5.778], [2.556, 10.598, 3.349], [4.865, 11.351, 6.05], [0.843, 0.936, 8.332], [0.579, 9.539, 4.779], [9.694, 8.333, 0.08], [7.778, 10.503, 8.035], [6.691, 0.43, 1.119], [5.542, 6.52, 8.681], [0.42, 7.474, 6.554], [7.13, 8.491, 10.161], [0.965, 5.238, 2.487], [1.585, 4.916, 6.742], [5.169, 9.244, 8.111], [3.966, 4.417, 7.631], [4.257, 4.53, 10.603], [3.379, 4.142, 4.162], [4.963, 10.611, 3.654], [3.436, 1.529, 4.498], [3.799, 11.491, 0.916], [10.761, 4.777, 11.666], [2.239, 3.447, 0.654], [7.568, 7.938, 7.317], [3.751, 8.785, 10.404], [3.193, 7.131, 7.09], [3.668, 5.552, 1.797], [8.754, 6.279, 10.115], [11.229, 3.329, 7.602], [10.947, 4.943, 5.256], [3.166, 1.97, 7.65], [7.761, 10.855, 5.159], [0.132, 0.347, 3.492], [5.672, 9.508, 1.202], [8.658, 2.356, 0.437], [9.788, 2.41, 5.319], [1.067, 2.654, 5.381], [5.029, 2.855, 5.854], [10.757, 1.922, 10.201], [8.225, 6.083, 5.02], [7.289, 1.436, 6.926], [10.43, 7.459, 4.166], [8.912, 0.855, 2.953], [6.458, 4.162, 3.915], [1.456, 0.969, 1.061], [2.981, 8.686, 1.51], [7.945, 1.177, 9.758], [3.564, 1.893, 10.467], [11.43, 5.598, 9.099], [5.503, 2.711, 8.829], [8.984, 3.851, 9.553], [9.736, 8.622, 8.926], [3.005, 10.997, 9.023], [7.207, 4.17, 6.802], [5.637, 10.997, 10.279], [2.218, 11.322, 6.266], [10.49, 0.297, 0.939], [9.744, 5.188, 2.674], [8.5, 10.685, 0.208], [6.46, 1.262, 4.192]], "Ta": [[3.161, 1.692, 0.593], [2.388, 8.162, 11.51]], "Ti": [[6.615, 10.619, 0.122], [8.526, 0.691, 1.19], [4.127, 10.116, 1.977], [11.143, 4.518, 1.739], [3.36, 11.459, 4.886]], "Zr": [[10.78, 10.005, 0.151], [2.896, 3.165, 5.99], [5.071, 2.761, 3.68], [8.471, 1.082, 4.789]]}}, "run_times": ["melt and quench on the learned potential PET-MAD-S 1.6 (with VASP's single points, to correct its pressure), 6 runs (99 to 103 atoms): 6,114 to 13,229 s each on 4 vCPUs (AMD EPYC).", "r²SCAN+rVV10 relaxation in VASP, 6 runs (99 to 103 atoms): 1,186 to 2,843 s each on 16 vCPUs (AMD EPYC, Intel Xeon).", "r²SCAN response to a field in VASP, 4 runs (100 to 103 atoms): 2,742 to 3,457 s each on 16 vCPUs (AMD EPYC, Intel Xeon).", "r²SCAN response to a field in VASP (again, by damped steps, as the Born charges had missed their sum rule), 4 runs (100 to 103 atoms): 4,131 to 6,083 s each on 16 vCPUs (AMD EPYC).", "r²SCAN+rVV10 force constants in VASP, 4 runs (100 to 103 atoms): 1,392 to 3,036 s each on 16 vCPUs (AMD EPYC).", "r²SCAN+rVV10 elastic constants in VASP, 6 runs (99 to 103 atoms): 2,079 to 5,967 s each on 16 vCPUs (AMD EPYC, Intel Xeon).", "HSE06 levels in VASP, 4 runs (100 to 103 atoms): 344 to 535 s each on 16 vCPUs (AMD EPYC, Intel Xeon).", "r²SCAN optical spectrum in VASP, 4 runs (100 to 103 atoms): 989 to 1,401 s each on 16 vCPUs (AMD EPYC, Intel Xeon)."]}